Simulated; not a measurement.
{"formula": "Na3Ag3CdBr8", "space_group": "R-3m", "property": "electric field gradients and quadrupole couplings", "method": {"name": "r²SCAN+rVV10", "program": "dft", "known_error": "In our tests on 74 crystals, 83 quadrupole couplings of various elements lay typically 10% from the measured ones, and within 25% four times in five, though small ones can be far off."}, "notes": ["The gradients are for atoms at rest. Vzz is the tensor's principal value of largest size. A coupling is the size of eQVzz/h, for the isotope's tabulated quadrupole moment Q (Stone, IAEA, INDC(NDS)-0833, 2021). A site's number counts its element's sites in the structure's order.", "The remaining notes are on the crystal's structure and ground state.", "r²SCAN+rVV10 puts Cu's and Ag's filled d levels too high, so such a compound's gap is typically 1 to 2 eV too narrow, and can close."], "structure": {"cell": {"a": 8.191, "c": 20.149}, "sites": [["Na", "9d", 0.5, 0, 0.5], ["Ag", "9e", 0.5, 0, 0], ["Cd", "3a", 0, 0, 0], ["Br", "6c", 0, 0, 0.252], ["Br", "18h", 0.1622, 0.8378, 0.0789]], "relaxed_in": "r²SCAN+rVV10", "starting_structure": "a calculated one from the Alexandria database"}, "values": {"sites": {"Na": {"Vzz_1e21_V_per_m2": -0.077, "asymmetry": 0.67, "isotope": "23Na", "quadrupole_coupling_size_MHz": 0.192, "highest_NQR_line_MHz": 0.103}, "Ag": {"Vzz_1e21_V_per_m2": 0.51, "asymmetry": 0.46}, "Cd": {"Vzz_1e21_V_per_m2": 0.42, "asymmetry": 0.0}, "Br1": {"Vzz_1e21_V_per_m2": -0.21, "asymmetry": 0.0, "Vzz_axis": "along c", "isotope": "79Br", "quadrupole_coupling_size_MHz": 1.54, "highest_NQR_line_MHz": 0.772}, "Br2": {"Vzz_1e21_V_per_m2": 4.5, "asymmetry": 0.12, "Vzz_axis": "towards a neighbouring Cd", "isotope": "79Br", "quadrupole_coupling_size_MHz": 33.6, "highest_NQR_line_MHz": 16.8}}}, "ground_state": {"method": "r²SCAN+rVV10", "program": "dft", "energy_above_hull_meV_per_atom": 14, "magnetic_order": "none"}, "notes_on_the_results": {"notes": ["By Löwdin's projections, Br1's p orbital along the axis of Vzz holds 1.89 electrons, and the two across it 1.88 each on average; Br2's p orbital along the axis of Vzz holds 1.86 electrons, and the two across it 1.89 each on average. These counts move charge from anions to cations, so they compare only between sites with like neighbours, and to about 0.03 electron. In our tests an imbalance of under 0.2 electron followed the gradient poorly.", "The remaining notes are on the crystal's structure and ground state.", "The crystal's relaxation began in space group C2/m with 15 atoms in the primitive cell, and ended within 0.03 Å of the higher symmetry of space group R-3m."]}, "run_times": {"this_property": ["r²SCAN+rVV10 single point with electric field gradients (15 atoms, 5×5×5 k-mesh): 66 s on 4 vCPUs (Intel Xeon).", "r²SCAN+rVV10 single point (15 atoms, 5×5×5 k-mesh): 1.7 min on 4 vCPUs (Intel Xeon).", "Together these used 11 vCPU-minutes."]}}